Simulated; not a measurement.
{"formula": "Y5AuGa2", "space_group": "I4/mcm", "property": "relaxed structure and formation energy", "method": {"name": "r²SCAN", "program": "our DFT code", "known_error": "On alloys and other crystals with few anions or none in our tests, it missed measured formation enthalpies by 0.05 eV per atom and volumes by 1.5% on average. Its competing phases and elements may have used any of our builds. Put on one zero, their energies agreed within 0.13 meV per atom in nine of ten, but about one magnetic run in fifty ended in another state."}, "notes": ["A learned potential took the relaxation's first steps, and DFT finished it. No distortion of lower symmetry was looked for, except any that an order of spins or orbitals brings, so the crystal may be unstable against one.", "The values with spin–orbit coupling rest on a further run, with no atom moved. All the others leave it out. In our tests on six compounds, our DFT code and VASP differed by 0.01 eV per atom on average in the coupling's effect on the formation energy.", "The hull is built from a list of measured and predicted phases of these elements, in the same method. Most of those were relaxed by a learned potential and then loosely by DFT, which in a few left the potential's cell as it was.", "In our tests the cohesive energies of 22 transition metals missed by 0.4 eV per atom on average, and a compound carries its elements' errors in proportion.", "The states at the Fermi level are averaged over about 0.1 eV.", "A label such as Y1 counts that element's sites, in the structure's order.", "The formation energy is relative to hcp Y (ferromagnetic in r²SCAN, unlike the real metal; the moments lower that metal by about 40 meV per Y atom), fcc Au and α-Ga.", "Our list of phases has no other structure of this formula, so none was compared."], "structure": {"cell": {"a": 7.503, "c": 14.653}, "sites": [["Y", "4c", 0, 0, 0], ["Y", "16l", 0.1723, 0.6723, 0.1464], ["Au", "4a", 0, 0, 0.25], ["Ga", "8h", 0.3795, 0.8795, 0]], "relaxed_in": "r²SCAN", "before_relaxation": {"source": "a calculated one from the Alexandria database", "space_group": "I4/mcm", "cell": {"a": 7.508, "c": 14.746}, "sites": [["Y", "4c", 0, 0, 0], ["Y", "16l", 0.1711, 0.6711, 0.1469], ["Au", "4a", 0, 0, 0.25], ["Ga", "8h", 0.3785, 0.8785, 0]]}}, "values": {"formation_energy_eV_per_atom": -0.638, "energy_above_hull_meV_per_atom": 36, "cohesive_energy_eV_per_atom": 4.35, "band_gap_eV": 0.0, "states_at_fermi_level_per_eV_per_atom": 0.68, "unenhanced_sommerfeld_coefficient_mJ_per_K2_per_mol_of_atoms": 1.6, "density_g_per_cm3": 6.29, "volume_Å3_per_atom": 25.78, "magnetic_order": "none", "formation_energy_with_spin_orbit_eV_per_atom": -0.651, "band_gap_with_spin_orbit_eV": 0.0, "states_at_fermi_level_with_spin_orbit_per_eV_per_atom": 0.69, "dimensions_of_bonding": 3, "is_polar": false, "nearest_neighbours_Å": {"Ga–Ga": 2.56, "Y–Ga": 2.99, "Y–Au": 3.17}, "neighbours": {"Y1": "4 Ga at 2.99 Å, 8 Y at 3.51 Å and 2 Au at 3.66 Å", "Y2": "3 Ga (1 at 3.07 and 2 at 3.10 Å), 2 Au at 3.17 Å and 10 Y at 3.45 to 3.99 Å", "Au": "10 Y (8 at 3.17 and 2 at 3.66 Å)", "Ga": "1 Ga at 2.56 Å and 8 Y (2 at 2.99, 2 at 3.07 and 4 at 3.10 Å)"}, "lowest_mixture_of_other_formulas": [{"formula": "Y3Ga2", "space_group": "I4/mcm", "share_of_atoms": 0.625, "formation_energy_eV_per_atom": -0.653, "structure_is_from": "the Materials Project"}, {"formula": "Y2Au", "space_group": "Pnma", "share_of_atoms": 0.375, "formation_energy_eV_per_atom": -0.709, "structure_is_from": "the Materials Project"}], "energy_above_that_mixture_meV_per_atom": 36}, "notes_on_the_results": {"notes": ["The relaxed crystal is itself among the listed phases, one from Alexandria.", "No lower state came from starting with parallel or opposed spins. The first, coarse run had moments, which died in the relaxation."]}, "run_times": {"relaxation_and_ground_state": ["The learned potential PET-MAD, first guess at the structure, which DFT may not use (16 atoms): 14 s on 4 vCPUs (AMD EPYC).", "Our DFT code, r²SCAN single point, 7 runs (16 atoms): from 13 s (75 k-points, light settings) to 41 s (75 k-points, spin-polarised, light settings) on 4 vCPUs (AMD EPYC), summing to 3.3 min.", "Our DFT code, r²SCAN single point, 4 runs (16 atoms): from 10 s to 20 s (both of those: 75 k-points, spin-polarised, light settings) on 16 vCPUs (AMD EPYC), summing to 61 s.", "Our DFT code, r²SCAN relaxation (16 atoms, 5×5×5 k-mesh, spin-polarised, 4 steps): 29 s on 16 vCPUs (AMD EPYC).", "Our DFT code, r²SCAN single point with band energies (16 atoms, 147 k-points, bands at 70 k-points): 16 s on 16 vCPUs (AMD EPYC).", "Our DFT code, r²SCAN single point with density of states (16 atoms, 75 k-points, 600-point k-mesh for the density of states): 16 s on 16 vCPUs (AMD EPYC).", "Our DFT code, r²SCAN+SOC single point with density of states (16 atoms, 75 k-points, 600-point k-mesh for the density of states): 38 s on 16 vCPUs (AMD EPYC).", "Together these used 57 vCPU-minutes."]}}